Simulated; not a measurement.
{"formula": "Fe3Cr2Ti(PO4)6", "space_group": "P1", "property": "effective masses", "method": {"name": "r²SCAN+U without spin–orbit coupling or phonons, as the bare bands' conductivity masses, averaged over each edge's carriers at 300 K", "program": "The DFT code and BoltzTraP2 26.3.1"}, "notes": ["A carrier's mass is the harmonic mean over directions.", "The distance to the next band is the least at one k-point, among the states within 0.1 eV of the edge.", "A density-of-states mass is that of one band with both spins which would hold as many carriers.", "The moments are held in their order, which a real crystal may have lost at 300 K. Another order, even of nearly the same energy, can halve or double a heavy mass.", "Values are capped at 50 mₑ. A heavier mass is only rough, and the interpolation's noise can make it far too light.", "These masses can depend strongly on the U, and with the same U two codes differed by a quarter in one of our tests. Real carriers in such a crystal may hop as small polarons, which are left out.", "Coordinates of k are in the reciprocal axes of the conventional cell.", "The remaining notes are on the crystal's structure and ground state.", "In our tests on oxides, the gap in r²SCAN with a U missed measured ones by 0.5 eV on average, and was about as often too wide as too narrow.", "r²SCAN+U can choose the wrong magnetic order, or give one to a crystal that really has none.", "With a U, an order of the d orbitals can distort a crystal far more than it really does."], "caution": "Some of these results are doubtful; see the notes after them.", "values": {"electron_mass_mₑ": 8.8, "electron_masses_by_direction_mₑ": {"at 3° from c": 3.7, "at 23° from the normal to the bc plane": 20, "at 5° from the normal to the ac plane": 45}, "electron_density_of_states_mass_mₑ": 4.7, "effective_density_of_conduction_states_at_300_K_per_cm3": 2.5e+20, "conduction_bottom_at": "zone-boundary point k = (0.5, 0.5, 0.5)", "distance_to_the_next_conduction_band_of_its_spin_eV": 0.06, "distance_to_the_conduction_bottom_of_the_other_spin_eV": 0.3, "hole_mass_mₑ": 16, "hole_masses_by_direction_mₑ": {"at 5° from c": 6.3, "at 18° from the normal to the ac plane": "over 50", "at 2° from the normal to the bc plane": "over 50"}, "hole_density_of_states_mass_mₑ": 9.2, "effective_density_of_valence_states_at_300_K_per_cm3": 7e+20, "valence_top_at": "Γ", "distance_to_the_next_valence_band_of_its_spin_eV": 1.18, "distance_to_the_valence_top_of_the_other_spin_eV": 2.41}, "structure": {"cell": {"a": 8.323, "b": 8.405, "c": 8.508, "alpha": 60.75, "beta": 61.08, "gamma": 61.5}, "sites": [["Fe", "1a", 0, 0, 0], ["Fe", "1a", 0.2135, 0.2085, 0.2046], ["Fe", "1a", 0.5019, 0.5012, 0.5048], ["Cr", "1a", 0.3578, 0.3558, 0.3557], ["Cr", "1a", 0.8569, 0.8568, 0.8577], ["Ti", "1a", 0.7154, 0.7107, 0.7107], ["P", "1a", 0.1114, 0.8003, 0.3899], ["P", "1a", 0.3092, 0.603, 0.905], ["P", "1a", 0.4044, 0.1047, 0.8054], ["P", "1a", 0.6007, 0.9094, 0.3184], ["P", "1a", 0.8127, 0.4006, 0.1041], ["P", "1a", 0.9026, 0.3092, 0.6045], ["O", "1a", 0.0404, 0.8366, 0.2396], ["O", "1a", 0.1021, 0.3116, 0.4471], ["O", "1a", 0.1076, 0.7552, 0.9244], ["O", "1a", 0.1731, 0.9631, 0.35], ["O", "1a", 0.2522, 0.0266, 0.8507], ["O", "1a", 0.278, 0.6036, 0.4004], ["O", "1a", 0.3096, 0.4423, 0.1033], ["O", "1a", 0.3543, 0.53, 0.7524], ["O", "1a", 0.3664, 0.1712, 0.9605], ["O", "1a", 0.4105, 0.2671, 0.6064], ["O", "1a", 0.4355, 0.1057, 0.3163], ["O", "1a", 0.4693, 0.6798, 0.852], ["O", "1a", 0.5304, 0.7507, 0.3643], ["O", "1a", 0.6106, 0.9519, 0.7816], ["O", "1a", 0.6122, 0.4052, 0.2637], ["O", "1a", 0.6718, 0.8616, 0.4772], ["O", "1a", 0.7516, 0.3456, 0.5301], ["O", "1a", 0.7524, 0.935, 0.1217], ["O", "1a", 0.7899, 0.6037, 0.9466], ["O", "1a", 0.8389, 0.4707, 0.6793], ["O", "1a", 0.8667, 0.2477, 0.0277], ["O", "1a", 0.9211, 0.1106, 0.7611], ["O", "1a", 0.9585, 0.771, 0.5906], ["O", "1a", 0.9669, 0.3705, 0.1715]], "relaxed_in": "r²SCAN+U (U = 2.5 eV on Fe, 1 eV on Cr and 1.4 eV on Ti)", "starting_structure": "a calculated one from the Materials Project"}, "ground_state": {"method": "r²SCAN+U", "program": "dft", "energy_above_hull_meV_per_atom": 62, "magnetic_order": "ferrimagnetic", "kind_of_order_is_decided_in_this_method": false}, "notes_on_the_results": {"notes": ["Holes, whose edge lies at Γ: 6.27 mₑ at 5° from c, 50 at 18° from the normal to the ac plane and 340 at 2° from the normal to the bc plane, with a harmonic mean of 16.5. Their density-of-states mass, that of one band with both spins which would hold as many carriers as all their valleys do, is 9.19 mₑ. At the edge's own wavevector, the next band of its spin lies 1.26 eV lower. Among the states within 0.1 eV of the edge, that vertical distance falls to about 1.18 eV. The other spin's edge lies about 2.41 eV lower.", "The gap of these bands, 0.19 eV, is well under HSE06's, 1.52, but HSE06 can overstate the gaps of such compounds, so either may be the nearer.", "The real crystal may be a metal, without these band edges.", "The remaining notes are on the crystal's structure and ground state.", "The crystal's relaxation began in space group R3 with 36 atoms in the primitive cell, and didn't keep that symmetry.", "The magnetic order is undecided, since the lowest states are too close to rank with confidence."], "on_the_method": {"known_error": "We have no test on magnets or on bands as narrow as its electrons' and holes', whose masses depend strongly on the functional and the U, and whose real carriers often hop as small polarons."}}, "run_times": {"this_property": ["r²SCAN+U single point with band energies, 5 runs (36 atoms, 144 k-points, spin-polarised): from 2.0 min (bands at 1 k-point) to 7.5 min (bands at 320 k-points) on 16 vCPUs (AMD EPYC), summing to 25 min.", "BoltzTraP2, band interpolation and Boltzmann transport (36 atoms, 9 bands, 321 irreducible k-points): 4 s on 4 vCPUs (AMD EPYC).", "Together these used 6.6 vCPU-hours."]}}